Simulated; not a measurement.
{"material": "amorphous Sb₁₉S₄₃Se₃₈", "nominal_atomic_percent": {"S": 43.0, "Sb": 19.0, "Se": 38.0}, "how_its_cells_were_made": "A learned potential (a NEP) cooled 6 melts of about 100 atoms (starting temperature 1200 K) at 0.7 K/ps, under 0.3 GPa, and another, PET-MAD, annealed them. VASP, in r²SCAN+rVV10 without spin, then relaxed each glass's atoms and volume at 0 K. The melts were cooled under a load, which was chosen to bring six trial glasses near their measured densities. So fast a quench leaves more disorder than a real glass has, and the composition may really crystallise or unmix.", "cell": "Number 3 of 6. One cell's values scatter about the glass's.", "atoms_in_the_cell": {"S": 42, "Sb": 18, "Se": 37}, "structure": {"method": "A learned potential's quench, last relaxed in r²SCAN+rVV10 by our DFT code.", "cubic_cell_side_angstrom": 14.109, "positions_angstrom": {"S": [[11.33, 5.35, 7.93], [4.09, 7.44, 3.85], [1.86, 4.45, 11.23], [11.92, 0.36, 8.56], [4.52, 1.56, 4.22], [9.66, 5.78, 0.23], [9.76, 11.56, 12.74], [7.83, 11.67, 6.82], [1.23, 1.15, 11.16], [13.0, 12.23, 4.51], [2.81, 12.59, 12.94], [13.17, 10.94, 11.04], [0.65, 2.8, 10.31], [9.83, 9.75, 5.05], [10.79, 7.45, 11.09], [4.45, 7.11, 11.36], [10.19, 2.02, 4.1], [10.5, 13.45, 12.78], [7.05, 3.68, 10.69], [0.84, 2.4, 1.86], [0.03, 2.01, 3.82], [10.59, 3.45, 10.5], [3.62, 8.12, 0.14], [9.85, 2.49, 12.08], [1.91, 0.8, 1.24], [13.04, 5.98, 8.81], [5.26, 4.62, 5.46], [6.15, 13.31, 13.6], [7.57, 8.74, 11.6], [1.57, 11.16, 13.64], [9.67, 10.48, 9.59], [11.88, 12.51, 7.94], [2.2, 7.02, 8.76], [11.91, 0.2, 1.74], [7.9, 9.94, 5.68], [5.28, 9.02, 8.1], [4.44, 3.68, 1.9], [1.22, 6.16, 1.61], [3.96, 12.62, 3.04], [0.5, 11.48, 3.47], [5.75, 7.07, 7.88], [3.69, 11.13, 6.6]], "Sb": [[5.52, 13.52, 5.03], [10.62, 3.48, 0.15], [8.93, 8.1, 9.62], [12.18, 10.02, 1.02], [4.48, 0.97, 1.71], [4.17, 5.71, 9.35], [1.87, 13.49, 4.0], [9.23, 0.03, 5.16], [2.74, 9.37, 8.17], [12.9, 6.12, 1.11], [1.24, 8.23, 2.97], [0.0, 11.94, 8.96], [5.99, 3.92, 13.98], [6.37, 6.76, 5.11], [0.98, 9.56, 11.72], [11.02, 6.37, 5.66], [6.4, 3.5, 3.52], [1.59, 4.89, 4.64]], "Se": [[0.75, 7.21, 5.34], [12.72, 8.68, 3.16], [4.36, 2.25, 12.74], [3.01, 0.2, 9.88], [10.65, 2.74, 6.15], [2.82, 10.84, 10.24], [12.46, 13.54, 13.86], [13.29, 4.04, 3.94], [4.7, 9.52, 3.86], [3.7, 1.87, 8.48], [4.15, 10.0, 0.81], [12.48, 7.95, 9.75], [1.28, 4.15, 7.13], [6.51, 6.9, 12.16], [7.6, 2.26, 0.82], [7.7, 11.2, 8.99], [8.29, 1.03, 8.56], [2.03, 1.95, 6.77], [9.31, 5.78, 2.43], [0.23, 9.74, 7.54], [12.65, 1.71, 6.95], [7.27, 1.42, 6.37], [10.91, 8.77, 6.74], [6.76, 1.33, 10.17], [2.46, 3.67, 13.12], [8.65, 5.38, 5.88], [2.37, 12.89, 6.55], [5.02, 11.73, 12.81], [8.67, 11.3, 0.56], [6.22, 9.81, 2.05], [11.34, 12.58, 3.04], [8.63, 4.36, 9.47], [12.87, 4.41, 13.25], [6.94, 6.04, 2.45], [7.51, 13.32, 3.38], [9.69, 9.31, 1.33], [12.99, 8.14, 13.53]]}}, "density": {"method": "The volume that VASP's r²SCAN+rVV10 gave after the learned potential's quench.", "known_error": "It was about 4% under the measured density in 32 chalcogenide glasses and films.", "g_per_cm3": 3.82}, "thermal_conductivity": {"method": "Calculated by the harmonic theory of Allen and Feldman, in r²SCAN+rVV10 without spin, by our plane-wave PAW DFT code. That relaxed the cell's atoms again at its volume, to 0.003 eV/Å, and found its force constants by perturbation theory, at 300 eV and Γ. They were interpolated to 4×4×4 wavevectors, with the long-ranged forces of the Born charges. A mode's diffusivity sums its couplings to the others by the heat flux, and we gave that sum's delta function a Gaussian's standard deviation of 0.43 meV, which is four spacings of the lower half of the modes. The modes have Bose–Einstein statistics, and the structure is frozen at every temperature. Anharmonicity, the long free paths of sound waves, any electrons' heat and a film's interfaces are left out.", "known_error": "It usually reads low, and it failed its check on changes. For about 35 chalcogenide glasses and films at room temperature, it gave a median of about 0.75 of the measured value, and 0.6 to 1.15 for eight in ten. Most bulk selenides read about 0.7, as did Ge₂Sb₂Te₅, the best-measured film, while one laboratory's films and two Te-rich glasses mostly read high. It followed the changes among bulk Ge–Ga–Se glasses, but among like tellurides it did worse than assuming none. Other temperatures are unchecked, and many such glasses soften or crystallise below 600 K.", "at_300_k_w_per_m_k": 0.149, "along_x_y_and_z_at_300_k_w_per_m_k": [0.156, 0.148, 0.143], "by_temperature_w_per_m_k": {"100 K": 0.135, "150 K": 0.143, "200 K": 0.146, "250 K": 0.148, "300 K": 0.149, "400 K": 0.15, "500 K": 0.15, "600 K": 0.151}, "notes_on_the_results": {"cautions": ["It had an imaginary mode of 2.4 cm⁻¹ at Γ, and was pushed along that and relaxed again."]}}, "run_times": ["r²SCAN+rVV10 relaxation, perturbation theory with a field and Allen–Feldman sums in our DFT code (97 atoms): 1,558 s on 16 vCPUs (AMD EPYC)."]}